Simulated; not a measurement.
{"formula": "SrCaAuSb", "space_group": "F-43m", "property": "phonon spectrum", "method": {"name": "harmonic phonons by finite displacements in r²SCAN+rVV10", "program": "The DFT code for the forces and phonopy 4.13 for the interpolation, with our own scripts for the force constants and sums", "known_error": "In our tests of r²SCAN on insulators without moments, the highest optical frequency at Γ, without any longitudinal shift, was typically 1.3% from the measured one (91 crystals) and the entropy at 298 K 1.2% (62), with nine in ten within about 6 and 4%, but one soft polar mode was 30% too low."}, "notes": ["The force constants are from frozen waves at 6 distinct wavevectors, on a superlattice that is at least 15 Å across.", "The LO–TO splitting is from Born charges and ε∞ found by perturbation theory with r²SCAN.", "The optical frequencies at Γ are without the shift of the longitudinal modes.", "The sums over the modes are given whether or not the crystal survives to each temperature, and leave out anharmonicity and thermal expansion.", "An instability between the calculated wavevectors could be missed, as could a weak one to a uniform strain.", "The Debye temperature is that of a Debye spectrum with the same mean frequency, and can lie far from the usual one, which rests on the sound waves.", "The dispersion's lines are in the reciprocal axes of the conventional cell, and run from Γ up to the wave that doubles the primitive cell. A point with * is interpolated, which is least sure for the lowest branches, and can make a real mode imaginary. At ζ = 0 the longitudinal modes have their shift for that direction.", "The values leave out spin–orbit coupling.", "The remaining notes are on the crystal's structure and ground state.", "Without spin–orbit coupling, a narrow gap in r²SCAN+rVV10 of a compound of Sb, Te, Hg or Tl can be too wide as well as too narrow.", "With spin–orbit coupling a gap in r²SCAN+rVV10 is usually too narrow, so it needn't be nearer the real one than the gap without."], "values": {"has_imaginary_modes": false, "highest_frequency_cm-1": 195, "optical_frequencies_at_gamma_cm-1": [48, 48, 48, 128, 128, 128, 154, 154, 154], "highest_longitudinal_frequency_at_gamma_cm-1": 169, "frequencies_at_zone_boundary_cm-1": {"L": [30, 30, 37, 72, 72, 103, 121, 121, 124, 147, 152, 152], "X": [34, 34, 38, 56, 56, 86, 100, 100, 102, 163, 163, 195]}, "dispersion_cm-1": {"(ζ, 0, 0)": {"ζ = 0": [0, 0, 0, 48, 48, 48, 128, 128, 144, 154, 154, 169], "ζ = 1/4*": [17, 17, 30, 50, 50, 60, 122, 122, 139, 157, 157, 172], "ζ = 1/2": [28, 28, 35, 55, 55, 86, 110, 110, 122, 161, 161, 182], "ζ = 3/4*": [33, 33, 37, 57, 57, 95, 102, 102, 103, 162, 162, 192], "ζ = 1": [34, 34, 38, 56, 56, 86, 100, 100, 102, 163, 163, 195]}, "(ζ, ζ, 0)": {"ζ = 0": [0, 0, 0, 48, 48, 48, 128, 128, 144, 154, 154, 169], "ζ = 1/4*": [22, 25, 34, 53, 56, 69, 116, 133, 138, 151, 156, 170], "ζ = 1/2": [30, 31, 37, 59, 67, 92, 106, 126, 134, 150, 154, 160], "ζ = 3/4*": [33, 34, 38, 64, 67, 87, 92, 108, 124, 153, 157, 180], "ζ = 1": [34, 34, 38, 56, 56, 86, 100, 100, 102, 163, 163, 195]}, "(ζ, ζ, ζ)": {"ζ = 0": [0, 0, 0, 48, 48, 48, 128, 128, 144, 154, 154, 169], "ζ = 1/8*": [17, 17, 27, 51, 51, 55, 128, 128, 139, 154, 154, 170], "ζ = 1/4*": [27, 27, 35, 58, 58, 75, 126, 126, 132, 154, 154, 164], "ζ = 3/8*": [30, 30, 37, 68, 68, 93, 123, 123, 129, 152, 153, 153], "ζ = 1/2": [30, 30, 37, 72, 72, 103, 121, 121, 124, 147, 152, 152]}}, "density_of_states": {"bin_width_cm-1": 10, "percent_of_modes": [0, 0, 4, 20, 0, 5, 11, 2, 4, 6, 7, 6, 6, 4, 3, 13, 4, 3, 1, 0]}, "mean_frequency_cm-1": 95, "mean_frequency_by_element_cm-1": {"Sr": 111, "Ca": 139, "Au": 35, "Sb": 95}, "debye_temperature_of_the_mean_frequency_K": 182, "widest_gap_cm-1": 10, "branch_groups": [{"branches": 3, "range_cm-1": [0, 38], "kinetic_energy_percent": {"Au": 93}}, {"branches": 9, "range_cm-1": [48, 195], "kinetic_energy_percent": {"Ca": 33, "Sb": 32, "Sr": 32}}], "zero_point_energy_meV_per_atom": 17.7, "vibrational_free_energy_meV_per_atom": {"50 K": 15, "100 K": 6, "200 K": -27, "298 K": -72, "600 K": -255, "1000 K": -557}, "vibrational_entropy_J_per_K_mol_atoms": {"50 K": 11.2, "100 K": 23.6, "200 K": 39.2, "298 K": 48.8, "600 K": 66.1, "1000 K": 78.8}, "isochoric_heat_capacity_J_per_K_mol_atoms": {"50 K": 14.3, "100 K": 20.9, "200 K": 23.8, "298 K": 24.4, "600 K": 24.8, "1000 K": 24.9}, "isochoric_specific_heat_at_298_K_J_per_g_K": 0.219, "mean_on_site_force_constant_N_per_m": {"Sr": 70, "Ca": 48, "Au": 16, "Sb": 74}, "rms_displacement_along_one_axis_at_298_K_Å": {"Sr": 0.113, "Ca": 0.119, "Au": 0.183, "Sb": 0.108}, "rms_displacement_along_one_axis_at_0_K_Å": {"Sr": 0.045, "Ca": 0.058, "Au": 0.051, "Sb": 0.042}}, "structure": {"cell": {"a": 7.646}, "sites": [["Sr", "4a", 0, 0, 0], ["Ca", "4b", 0.5, 0.5, 0.5], ["Au", "4c", 0.25, 0.25, 0.25], ["Sb", "4d", 0.75, 0.75, 0.75]], "relaxed_in": "r²SCAN+rVV10", "starting_structure": "a calculated one from the Alexandria database"}, "ground_state": {"method": "r²SCAN+rVV10", "program": "dft", "energy_above_hull_meV_per_atom": 47, "magnetic_order": "none"}, "notes_on_the_results": {"notes": ["The zone's boundary is listed only where a wave doubles the cell. The softest mode there has 96% of its kinetic energy on Au, and moves the atoms mostly across the wavevector. Au moves furthest."]}, "run_times": {"this_property": ["r²SCAN+rVV10 single point (4 atoms, 8×8×8 k-mesh): 8 s on 4 vCPUs (AMD EPYC).", "r²SCAN+rVV10 single point, 18 runs: from 9 s (4 atoms, 8×8×8 k-mesh) to 48 s (16 atoms, 128 k-points) on 16 vCPUs (AMD EPYC), summing to 7.5 min.", "r²SCAN DFPT permittivity and Born charges with their ground state (4 atoms, 6×6×6 k-mesh, 10×10×10 k-mesh for the density and further k-points of its own for the field's response): 99 s on 4 vCPUs (AMD EPYC).", "phonopy, phonon spectrum and thermal properties from given force constants (4 atoms): 2 s on 4 vCPUs (AMD EPYC).", "phonopy, phonon density of states from given force constants (4 atoms): 2 s on 4 vCPUs (AMD EPYC).", "phonopy, phonon dispersion from given force constants (4 atoms): 1 s on 4 vCPUs (AMD EPYC).", "Together these used 2.1 vCPU-hours."]}}